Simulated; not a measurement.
{"formula": "PbIn2GaBr5", "space_group": "Cmc2_1", "property": "relaxed structure and formation energy", "method": {"name": "r²SCAN+rVV10", "program": "dft", "known_error": "On layered crystals in our tests, it missed measured formation enthalpies by 0.08 eV per atom and volumes by 1.9% on average. Its competing phases and elements may have used any of our builds. Put on one zero, their energies agreed within 0.13 meV per atom in nine of ten, but about one magnetic run in fifty ended in another state."}, "notes": ["The values with spin–orbit coupling rest on a further run, with no atom moved. All the others leave it out. In our tests on four compounds of Pb, formation energies lay 0.12 eV per atom below measured enthalpies on average without the coupling, and 0.03 below with it.", "The hull is built from a list of measured and predicted phases of these elements, in the same method. Most of those were relaxed by a learned potential and then loosely by DFT, which in a few left the potential's cell as it was.", "Without spin–orbit coupling, which lowers free atoms of Tl, Pb, Bi and Po, the cohesive energy is too high.", "A label such as In1 counts that element's sites, in the structure's order.", "Our list of phases has no other structure of this formula, so none was compared.", "Without spin–orbit coupling, the gap in r²SCAN+rVV10 of a compound of Pb, Bi or Po can be far wider than the real one, as it is in PbTe and Bi₂Te₃.", "With spin–orbit coupling a gap in r²SCAN+rVV10 is usually too narrow, so it needn't be nearer the real one than the gap without."], "caution": "Some of these results are doubtful; see the notes after them.", "structure": {"cell": {"a": 4.271, "b": 21.01, "c": 13.018}, "sites": [["Pb", "4a", 0, 0.2571, 0], ["In", "4a", 0, 0.0933, 0.2761], ["In", "4a", 0, 0.129, 0.6771], ["Ga", "4a", 0, 0.4384, 0.519], ["Br", "4a", 0, 0.1247, 0.9104], ["Br", "4a", 0, 0.2383, 0.3437], ["Br", "4a", 0, 0.3173, 0.6292], ["Br", "4a", 0, 0.4031, -0.0544], ["Br", "4a", 0, 0.4616, 0.2242]], "relaxed_in": "r²SCAN+rVV10", "before_relaxation": {"source": "a calculated one from the Alexandria database", "space_group": "Cmc2_1", "cell": {"a": 4.468, "b": 19.059, "c": 16.215}, "sites": [["Pb", "4a", 0, 0.2404, 0], ["In", "4a", 0, 0.0739, 0.3673], ["In", "4a", 0, 0.1356, 0.7649], ["Ga", "4a", 0, 0.4539, 0.5784], ["Br", "4a", 0, 0.0808, 0.958], ["Br", "4a", 0, 0.2533, 0.3663], ["Br", "4a", 0, 0.2848, 0.6238], ["Br", "4a", 0, 0.3981, 0.0141], ["Br", "4a", 0, 0.4832, 0.2572]]}}, "values": {"formation_energy_eV_per_atom": -0.727, "energy_above_hull_meV_per_atom": 106, "cohesive_energy_eV_per_atom": 2.82, "band_gap_eV": 1.87, "gap_is_direct": false, "least_direct_gap_eV": 2.1, "density_g_per_cm3": 5.15, "volume_Å3_per_atom": 32.45, "magnetic_order": "none", "formation_energy_with_spin_orbit_eV_per_atom": -0.692, "band_gap_with_spin_orbit_eV": 1.6, "least_direct_gap_with_spin_orbit_eV": 1.74, "dimensions_of_bonding": 2, "is_polar": true, "nearest_neighbours_Å": {"Ga–Br": 2.88, "In–Br": 2.93, "Pb–Br": 2.95}, "neighbours": {"Pb": "6 Br at 2.95 to 3.15 Å", "In1": "7 Br at 3.07 to 3.56 Å", "In2": "3 Br (2 at 2.93 and 1 at 3.04 Å) [distorted InBr₃ trigonal pyramid]", "Ga": "5 Br (3 at 2.88 to 2.92 and 2 at 3.40 to 3.46 Å) [1 more Br at 3.87 Å]", "Br1": "2 Ga at 2.88 Å, 1 Pb at 3.02 Å and 1 In at 3.04 Å", "Br2": "2 Pb at 2.95 Å and 1 In at 3.17 Å", "Br3": "1 Ga at 2.92 Å, 2 Pb at 3.14 Å and 2 In at 3.43 Å", "Br4": "2 In at 3.07 Å and 1 Pb at 3.15 Å", "Br5": "4 In (2 at 2.93 and 2 at 3.56 Å, the nearest two 94° apart) and 1 Ga at 3.40 Å"}, "shortest_distances_of_other_pairs_Å": {"Pb–In": 3.95}, "lowest_mixture_of_other_formulas": [{"formula": "Pb2InBr5", "space_group": "P2_1/c", "share_of_atoms": 0.444, "formation_energy_eV_per_atom": -0.985, "structure_is_by_analogy": true}, {"formula": "InGaBr3", "space_group": "P2_1/c", "share_of_atoms": 0.278, "formation_energy_eV_per_atom": -0.829, "structure_is_from": "OQMD"}, {"formula": "InBr", "space_group": "Cmcm", "share_of_atoms": 0.222, "formation_energy_eV_per_atom": -0.741, "structure_is_from": "the Materials Project"}, {"formula": "Ga", "share_of_atoms": 0.056}], "energy_above_that_mixture_meV_per_atom": 106}, "notes_on_the_results": {"notes": ["DFT reaches this structure both by itself and after a learned potential has taken the relaxation's first steps. No distortion of lower symmetry was looked for, except any that an order of spins or orbitals brings, so the crystal may be unstable against one.", "The crystal's relaxation moved far from the starting structure.", "Through its 6 Br, Pb shares edges with 2 Pb, 3 In and 2 Ga, and corners with 3 In and 1 Ga. Through its 7 Br, In1 shares faces with 2 In, edges with 3 Pb, 1 In and 2 Ga, and corners with 2 Pb, 2 In and 2 Ga. Through its 3 Br, In2 shares an edge with 1 In, and corners with 1 Pb, 4 In (In–Br–In 94 to 170°) and 4 Ga. Through its 5 Br, Ga shares edges with 2 Pb and 2 In, and corners with 1 Pb, 6 In and 2 Ga (Ga–Br–Ga 96°).", "The strongest bonds, judged by their lengths, form layers, and the shortest contact between those is Ga–Br at 3.40 Å.", "The formation energy is relative to fcc Pb, fcc In, α-Ga and solid Br₂.", "No moments survive from a start with parallel spins.", "The band gap is indirect, from Γ to the zone-boundary point k = (0.5, 0.5, 0). The least direct gap lies at a point near k = (0.47, 1, 0). Here k is in the reciprocal axes of the conventional cell."]}, "run_times": {"relaxation_and_ground_state": ["The learned potential PET-MAD, first guess at the structure, which DFT may not use (18 atoms): 9 s on 4 vCPUs (AMD EPYC).", "r²SCAN+rVV10 single point, 3 runs (18 atoms): from 23 s (10 k-points) to 46 s (20 k-points, spin-polarised) on 4 vCPUs (Intel Xeon), summing to 1.8 min.", "r²SCAN+rVV10 relaxation, 6 runs (18 atoms): from 9 s (20 k-points, 2 steps) to 2.2 min (20 k-points, 30 steps) on 16 vCPUs (Intel Xeon), summing to 5.0 min.", "r²SCAN+rVV10 relaxation (18 atoms, 10 k-points, 2 steps): 24 s on 4 vCPUs (Intel Xeon).", "r²SCAN+rVV10 single point with band energies, 5 runs (18 atoms, 20 k-points): from 10 s (bands at 10 k-points) to 23 s (bands at 49 k-points) on 16 vCPUs, summing to 80 s.", "r²SCAN+rVV10+SOC single point with band energies, 2 runs (18 atoms, 10 k-points): 25 s (bands at 11 k-points) and 57 s (with a search for the band edges over many further k-points) on 16 vCPUs (Intel Xeon).", "Together these used 2.2 vCPU-hours."]}}